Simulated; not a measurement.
{"formula": "V8Cr", "space_group": "I4/mmm", "property": "orbital make-up of the electronic states", "method": {"name": "r²SCAN, with Löwdin's projections of the states", "program": "our DFT code", "known_error": "In our tests on 61 crystals, our DFT code and VASP agreed within 0.05 eV on a centre and 1 point on a share nine times in ten, but another choice of orbitals often changes a share by 10 to 60% of itself, and typically moves a centre by 0.1 eV, or by 0.3 for an early metal's d and 0.7 for a metal's p."}, "notes": ["Our DFT code projects the states on free atoms' orbitals, made orthogonal by Löwdin's method, and our own script averages over energy, so counts and shares are approximate.", "A shell's centre is the mean energy of the middle 80% of its filled states, over all its element's atoms, and its marks are the means around their 10% and 90% points. Its count includes its share of the bonds, so a formally empty shell has one too.", "Energies are from the Fermi level, and states are counted down to −17 eV. A shell may have gaps between its marks, so its centre is a mean and needn't be a level. Weight in a distant band can pull a mark far out, and the centre too.", "Densities of states are of both spins, and are converged to about 5%, except beside narrow peaks and in dips. Those at the Fermi level are averaged over about 0.1 eV, so beside a steep edge they take in its tail.", "The rest of the states lies in shells that aren't named, such as most elements' outer s, or in no orbital, as between the atoms. Most metals' empty p shells aren't projected on, so their neighbours' counts and shares take in part of that weight.", "The remaining notes are on the crystal's structure and ground state.", "r²SCAN puts the magnetic metals Cr, Fe and Co too low in energy beside many of their compounds, so one that has been made can seem unstable, most of all where that element is among its competing phases."], "caution": "The crystal's structure or ground state is in some doubt; see the notes after the results.", "values": {"filled_shells": {"V 3d": {"electrons_per_atom": 4.0, "centre_eV": -1.47, "lower_mark_eV": -3.0, "upper_mark_eV": -0.3}, "Cr 3d": {"electrons_per_atom": 5.3, "centre_eV": -1.55, "lower_mark_eV": -3.0, "upper_mark_eV": -0.4}}, "states_at_the_fermi_level_per_eV_per_atom": 1.27, "mean_states_per_eV_per_atom_in_ranges_from_the_fermi_level": {"−1.5 to 0 eV": 1.73, "−0.3 to 0 eV": 1.46, "0 to 0.3 eV": 1.21, "0 to 1.5 eV": 0.74}, "shares_at_the_fermi_level_percent": {"V 3d": 78, "Cr 3d": 8, "the rest": 13}, "states_at_the_fermi_level_per_eV_per_atom_of_its_element": {"V 3d": 1.12, "Cr 3d": 0.96}}, "structure": {"cell": {"a": 8.938, "c": 2.962}, "sites": [["V", "8h", 0.338, 0.338, 0], ["V", "8i", 0.3332, 0, 0], ["Cr", "2a", 0, 0, 0]], "relaxed_in": "r²SCAN", "starting_structure": "a calculated one from the Alexandria database"}, "ground_state": {"method": "r²SCAN", "program": "our DFT code", "energy_above_hull_meV_per_atom": 10, "magnetic_order": "antiferromagnetic"}, "notes_on_the_results": {"notes": ["Within 1.5 eV of the Fermi level the density of states, per eV and atom and averaged over about 0.1 eV, is highest (2.22) at −1.40 eV. It stays above half of that from −1.63 to +0.28 eV. Within 1.5 eV of the Fermi level it is lowest (0.44) at +0.80 eV.", "The remaining notes are on the crystal's structure and ground state.", "DFT often gives a metal weak moments that the real one lacks, so this one's may not be real.", "In its magnetic order, a distortion strains the crystal by up to 2.1% and shifts atoms by up to 0.02 Å, which is averaged out in the structure that is given."]}, "run_times": {"this_property": ["Our DFT code, r²SCAN single point with density of states (18 atoms, 252 k-points, 1,452-point k-mesh for the density of states, spin-polarised): 3.4 min on 16 vCPUs (AMD EPYC)."]}}